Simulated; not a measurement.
{"formula": "La2O3", "space_group": "Ia-3", "property": "barrier to an ion's migration", "of": {"ion": "La", "charge": 3, "mechanism": "interstitial", "path": "the easiest"}, "method": {"name": "HSE06 in a supercell, on paths from nudged elastic bands in the learned potential PET-OMat", "program": "The DFT code, with UPET 0.3.1 and ASE 3.30 for the paths", "known_error": "In our tests on 21 barriers of charged defects in insulators, nearly all of them vacancies, HSE06 missed the measured one by 0.16 eV on average and was too low in 17, where r²SCAN missed by 0.13 eV; none of those had a charge of over 2, for which supercells err more."}, "notes": ["The barrier is the least energy, above the lowest form of one isolated interstitial, at which the hops that were found join into an endless path. The energy to make the interstitial, its binding to other defects, and zero-point motion are left out.", "HSE06 samples the supercell's whole zone with one special k-point.", "Within one search, any second potential only recalculates the energies, with no atom moved, and its figures aren't given here.", "The search follows a limited number of forms and hops, and can miss a lower path.", "Fixed settings of the search for hops, unless a run says otherwise: BFGS relaxes the defect's forms to 0.015 eV/Å or for 150 steps, whichever comes first. A band starts with 5 to 9 images between its ends, and has springs of 1 eV/Å² and the improved tangent. FIRE moves it to 0.3 eV/Å or for 25 steps, and then, with its top image climbing and looser limits for the others, to 0.04 eV/Å or for 80 steps. A band that passes a resting place is split there. A top image that hasn't settled is then moved on its own, by BFGS. A hop is given up if its ends relax to other places, if over 0.12 eV/Å is left on its top image, or if an atom jumps over 2.2 Å between images. In a larger cell BFGS relaxes each form and saddle to 0.01 eV/Å or for 110 steps, with a saddle kept from moving along its band. Any band still running 120 minutes into the search is stopped, and so is any relaxation at 180 minutes.", "Fixed settings of DFT's correction of a hop: it takes up to 10 quasi-Newton steps, which start from the potential's force constants and move no atom over 0.2 Å. They end once the next is predicted to change the energy by under 0.02 eV, or 0.06 after the last that is allowed, and that change is added. A saddle whose first forces reach 0.15 eV/Å (rms) is also tested by a step off it, if any step is left. HSE06 takes its own such steps after the semilocal functional's, from that one's geometry and force constants wherever it has settled the cell.", "The remaining notes are on the crystal's structure and ground state.", "The gap in r²SCAN is typically 20 to 30% too narrow, by our tests."], "structure": {"cell": {"a": 11.379}, "sites": [["La", "8a", 0, 0, 0], ["La", "24d", 0.2789, 0, 0.25], ["O", "48e", 0.102, 0.1393, 0.6285]], "relaxed_in": "r²SCAN", "starting_structure": "a calculated one from the Materials Project"}, "values": {"barrier_eV": 1.1, "path_crosses_the_crystal": "along ⟨111⟩, or along a like direction in a separate row", "hops_calculated_in_DFT": [{"between": "form A and form B", "length_Å": 2.61, "direction": "along ⟨111⟩", "saddle_above_the_lowest_form_eV": 1.1}, {"between": "form A and form C", "length_Å": 2.36, "saddle_above_the_lowest_form_eV": 1.2}], "neighbours_of_the_moving_ion": {"at_the_limiting_saddle": "3 O at 2.24 Å and 3 La at 2.95 Å", "nearest_other_atom_there": "O at 3.12 Å", "nearest_O_there_had_they_not_moved": "2.31 Å"}, "by_the_learned_potential_alone": {"barrier_without_size_correction_eV": 1.16, "energies_along_the_limiting_hop_without_size_correction_eV": [0.0, 0.34, 0.91, 1.16, 0.86, 0.53, 0.35], "limiting_hop_bows_by_Å": 0.0}}, "ground_state": {"method": "r²SCAN", "program": "dft", "energy_above_hull_meV_per_atom": 0, "magnetic_order": "none"}, "notes_on_the_results": {"notes": ["The supercell has 80 atoms and repeats every 11.4 Å, with the crystal's lattice held. The interstitial is made by adding La³⁺, against a uniform background charge, so no polaron goes with it. A real interstitial may take a lower charge than that. The lattice is r²SCAN's, and HSE06's own could give another barrier. PET-MAD was tried first, but didn't reach the saddle of a hop that might decide the barrier. The potential has no notion of charge, so its own energies may be those of another charge.", "The potential's own values and the hops' lengths come from structures that the learned potential PET-OMat relaxed and DFT didn't. The potential was trained on PBE, and has no notion of charge.", "As the potential relaxes it in this supercell, without DFT, the interstitial can rest in several forms. Form A is at (0.12, 0.12, 0.12), with 6 O at 2.37 to 2.61 Å and 4 La at 3.04 Å. Form B, which is 0.35 eV higher, is at (0.25, 0.25, 0.25), with 6 O at 2.44 Å and 6 La at 3.14 Å. Form C, which is 0.52 eV higher, is at (0.01, 0.00, 0.25), with 4 O at 2.27 to 2.39 Å, 2 more O at 2.67 Å and 6 La at 2.94 to 3.37 Å.", "The path also needs 1 other kind of hop, with a lower saddle, which this calculation left to the potential.", "The barrier isn't corrected for the strain between the defect and its periodic copies, which is often worth 0.1 eV. The potential's correction, from a cell of 320 atoms (19.7 Å), wasn't applied, since its energies, on structures that it relaxed and DFT didn't, shift there against each other by up to 0.52 eV, which is more than strain would explain, so the cell's size may matter more than usual. By a sum over point charges, the charge's interaction with its copies makes the barrier too low by about 0.6 eV divided by the static permittivity, which wasn't calculated.", "For comparison, r²SCAN by the DFT code puts the limiting saddle 1.11 eV above the same form of the interstitial, in the same supercell, where HSE06 has 1.10.", "On the interstitial as r²SCAN had relaxed it, HSE06 found forces of 0.14 eV/Å (rms), and took 1 step, which moved atoms by up to 0.02 Å. On the saddle as r²SCAN had relaxed it, HSE06 found forces of 0.07 eV/Å (rms), and took 1 step, which moved atoms by up to 0.05 Å.", "HSE06's barrier was sought only for the easiest path. In the semilocal functional, the easiest path takes 1.11 eV, and joining hops into one network in all three directions takes 1.23 eV, by a calculation that rests partly on structures which only the potential relaxed."]}, "run_times": {"this_property": ["HSE06 single point, 7 runs: from 14 s (40 atoms, 2 k-points) to 89 s (81 atoms, 1 k-point, charged cell) on 16 vCPUs (AMD EPYC), summing to 7.8 min.", "r²SCAN single point, 18 runs: from 9 s (40 atoms, 2 k-points) to 43 s (81 atoms, 1 k-point, charged cell) on 4 vCPUs (AMD EPYC), summing to 10 min.", "The learned potential PET-MAD, relaxations and nudged elastic bands for an interstitial's hops (81 atoms, at least 3 paths, minima and saddles relaxed again with 321 atoms): 7.8 min on 16 vCPUs (AMD EPYC).", "The learned potential PET-OMat, relaxations and nudged elastic bands for an interstitial's hops (81 atoms, at least 3 paths, minima and saddles relaxed again with 321 atoms): 2.7 min on 16 vCPUs (AMD EPYC).", "The learned potential PET-OMat, finite-difference Hessian to precondition DFT's steps, 3 runs (81 atoms): 44 to 60 s each on 4 vCPUs (AMD EPYC), summing to 2.7 min.", "Together these used 5.8 vCPU-hours."]}}